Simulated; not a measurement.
{"formula": "Rb2GeW3O12", "space_group": "C2", "property": "spin–orbit splittings at the band edges", "method": {"name": "r²SCAN with spin–orbit coupling", "program": "dft", "known_error": "In our tests on 11 semiconductors with no atom heavier than tellurium, r²SCAN's split-off energies were typically 5% under the measured ones (in Carrier and Wei, arXiv:cond-mat/0403409), while its gaps are usually too narrow, and its spin splittings have had only one test against measurement (Sakano et al., arXiv:1205.3005)."}, "notes": ["The bands, and so the gap, were made self-consistent with spin–orbit coupling, with no atom moved.", "The ground state's gap with the coupling is from another run, whose band edges were sought in another way.", "Coordinates of k are in the reciprocal axes of the conventional cell.", "The remaining notes are on the crystal's structure and ground state.", "In a wide-gap oxide of Ti, V, Nb, Ta, Mo or W, the gap in r²SCAN is typically 0 to 15% below the measured edge of absorption, by our tests."], "structure": {"cell": {"a": 11.992, "b": 7.367, "c": 7.048, "beta": 122.67}, "sites": [["Rb", "4c", 0.1341, 0, 0.3711], ["Ge", "2a", 0, 0.4458, 0], ["W", "2b", 0, 0.4874, 0.5], ["W", "4c", 0.2495, 0.2326, 0.9799], ["O", "4c", 0.0592, 0.4483, 0.3071], ["O", "4c", 0.1233, 0.6282, 0.0576], ["O", "4c", 0.1245, 0.2655, 0.0576], ["O", "4c", 0.1291, 0.6466, 0.6844], ["O", "4c", 0.1326, 0.2752, 0.6815], ["O", "4c", 0.1807, 0.9572, 0.9433]], "relaxed_in": "r²SCAN", "starting_structure": "a guess, made by putting other elements into another crystal's structure, and relaxing or resizing it with learned potentials"}, "values": {"r²SCAN_gap_without_the_coupling_eV": 3.23, "r²SCAN_gap_with_the_coupling_eV": 3.16, "valence_top_at": "zone-boundary point k = (1, 0, −0.5)", "conduction_bottom_at": "near k = (0.37, 0, 0.08)", "valence_spin_splitting_meV": 0, "valence_spin_splitting_coefficient_α_eV_Å": "under 0.05", "conduction_spin_splitting_meV": 180}, "ground_state": {"method": "r²SCAN", "program": "dft", "energy_above_hull_meV_per_atom": 0, "magnetic_order": "none"}, "notes_on_the_results": {"notes": ["Without the coupling, the valence edge at the zone-boundary point k = (1, 0, −0.5) has three levels within 100 meV. With it, the second pair of levels there lies 92 meV lower than the first, and the third 105 meV lower. The closest fit to one threefold level has a split-off energy of 17 meV. That doesn't count as a value, since unrelated levels can fit so small an energy by chance.", "Without the coupling, the conduction edge isn't a threefold level that lies clear of the other bands, so it gets no split-off energy.", "Spins at the valence edge: the band's two branches lie within 1 meV of each other. Near the zone-boundary point k = (1, 0, −0.5) they have no splitting that is linear in k, or one with a coefficient under 0.05 eV Å. The fit gives about 0.039, which is too small to be resolved here.", "Spins at the conduction edge: the band's two branches lie 175 meV apart, with their spins roughly along [3 0 −2]. The edge is a valley away from the k-points at which time reversal makes them meet, so it has no linear coefficient. Of such points the band comes nearest to the edge at the zone-boundary point k = (1, 0, 0), 37 meV higher, near which its branches part by 2αk, with α of 0.31 eV Å roughly along [1 0 2] and next to nothing across it."]}, "run_times": {"this_property": ["r²SCAN+SOC single point with band energies (18 atoms, 48 k-points, with a search for the band edges over many further k-points): 54 s on 16 vCPUs (AMD EPYC)."]}}